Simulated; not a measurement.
{"formula": "ZnSiO3", "space_group": "C2/c", "property": "point defect", "of": {"defect": "Li on Zn's site", "site": ["Zn", "4e", 0, 0.766, 0.25]}, "method": {"name": "r²SCAN supercell at one k-point, searched from several starting structures in PBEsol, corrected for its size, and set against HSE06's band edges", "program": "VASP 6.6.1, with our DFT code for the band edges and the permittivity, and pydefect 0.10.1 for the correction", "known_error": "Twenty-four acceptors' levels were 0.26 eV from measured ones on average, and mostly too deep, and localised holes were up to 0.8 eV too deep; formation energies were 0.5 eV off for Schottky and Frenkel pairs, nearly all in halides, and a like calculation of neutral oxygen vacancies was 0.8 eV off."}, "notes": ["The remaining notes are on the crystal's structure and ground state.", "The measured crystal that matches it was made under high pressure, and may be only metastable at normal pressure.", "The gap in r²SCAN is typically 20 to 30% too narrow, by our tests."], "caution": "Some of these results are doubtful; see the notes after them.", "structure": {"cell": {"a": 9.8, "b": 9.204, "c": 5.294, "beta": 111.72}, "sites": [["Zn", "4e", 0, 0.109, 0.25], ["Zn", "4e", 0, 0.766, 0.25], ["Si", "8f", 0.1976, 0.4154, 0.2334], ["O", "8f", 0.1207, 0.2606, 0.1253], ["O", "8f", 0.1231, 0.0865, 0.644], ["O", "8f", 0.1448, 0.4735, 0.4737]], "relaxed_in": "r²SCAN", "starting_structure": "a measured one from the Crystallography Open Database"}, "values": {"host_band_gap_eV": 5.54, "stable_charges": [0, -1], "further_charges_may_be_stable": true, "transition_levels": [{"charges": "0/-1", "above_valence_band_eV": 1.55, "below_conduction_band_eV": 4.0, "kind": "hole localised at the defect"}], "formation_energy_with_fermi_level_at_valence_band_top_eV": {"0": 1.48, "-1": 3.03}, "formation_energy_with_fermi_level_in_mid_gap_eV": 0.26, "growth_for_these_energies": {"favours_the_defect": "most", "chemical_potentials_from_elements_at_0_K_eV": {"Li": -3.19, "Zn": -2.29}, "in_equilibrium_with": ["the phases into which the crystal would decompose, in its place", "O₂ gas at 1000 K and 1 bar", "solid SiO₂ from the Materials Project", "solid Li₂ZnSiO₄ from the Materials Project"]}, "unpaired_electrons": {"0": 1, "-1": 0}, "capture_of_a_carrier": {"charge_before": 0, "captures": "electron", "zero_phonon_line_eV": 4.0, "relaxation_energy_eV": 1.46, "mean_phonon_energy_meV": 74, "huang_rhys_factor": 19.7, "classical_barrier_to_nonradiative_capture_eV": 1.09, "emission_peak_if_radiative_eV": 2.53, "emission_width_at_300_K_eV": 0.82}}, "ground_state": {"method": "r²SCAN", "program": "our DFT code", "energy_above_hull_meV_per_atom": 28, "magnetic_order": "none"}, "notes_on_the_results": {"notes": ["Charges from +1 to −1 were calculated, in a supercell of 80 atoms whose images lie 9.8 Å apart. There, at one mean-value k-point, away from Γ, VASP relaxed seven defect structures with PBEsol, and then, with r²SCAN, the best at each charge that the defect held. A relaxation stops, often at its first step in the second functional, once it is predicted to gain under 4 meV more in the first or 8 meV in the second, and that gain is counted. One that runs out of steps may have up to 50 meV left. The size correction (after Kumagai and Oba) uses a static permittivity of 6.1 to 9.9 by axis. Of two sites it is on the one that is lowest at a charge of −1, by 0.14 eV in PBEsol. Its other charges were started only there, and on another site its levels may differ.", "Aligned by the mean electrostatic potential, HSE06's valence-band top lies 0.98 eV below r²SCAN's, and its conduction-band bottom 0.37 eV above r²SCAN's, whose gap is 4.19 eV with the supercell's settings. Unless it is said below, a deep level stays put while those edges move, so its depth changes by that edge's shift.", "At the level (0/−1) the hole is localised on a single O (one with 1 Li, 1 Si and 1 Zn neighbours). Its energy is taken from the orbital that it empties, in the distorted cell with that orbital filled, since r²SCAN would spread it out, and moves with the valence-band top from r²SCAN to HSE06. It isn't known whether the defect can turn positive, since no starting structure put a second hole into the first one's distortion.", "At a charge of −1, it has 4 O at 1.97 Å, where Zn had 4 O at 1.91 to 2.03 Å. At a charge of 0 the defect has the localised hole. 84% of its orbital is on one O. The O's bond to Si, of 1.59 Å, lengthens by 0.09 Å, its bond to Zn, of 1.97 Å, lengthens by 0.30 Å, and its bond to Li, of 1.97 Å, lengthens by 0.13 Å.", "These energies put the crystal 28 meV per atom above its competing phases of other formulas, which is within the functional's error, so it is taken as level with them, which narrows the chemical potentials' range or fixes them.", "At a charge of 0 the defect can capture an electron from the conduction-band bottom, which frees 4.00 eV. The atoms then move, by 3.3 amu^½ Å in mass-weighted distance, and give 1.46 eV to phonons, so the emission peaks at 2.53 eV. Of that relaxation, 0.41 eV is the correction for the cell's size, mostly for the ions' polarisation beyond it. The motion and its forces are only those within the cell. By the forces that set off that motion, the phonons' mean energy is 74 meV, and so the Huang–Rhys factor is 20. That makes the band 0.78 eV wide at half its height in the cold, and 0.82 eV at 300 K. The two states' parabolas cross 1.1 eV up, which is the classical barrier to capture without light. Any error in HSE06's gap passes into these energies. Stiff modes rule the phonons' mean energy, so the Huang–Rhys factor is a lower bound. In our tests in GaN, this method's emission peaks were 0.15 to 0.9 eV too low.", "By this method a hole also traps itself in the perfect crystal, by 0.60 eV, so no more than the rest of its depth binds it to the defect.", "O₂ is taken as no richer than at 1000 K and 1 bar, and all else is at 0 K. With the Fermi level less than 2.52 eV below the conduction-band bottom its energy is below zero, so it would form until it had pushed the Fermi level back.", "Only the nearest neighbours are listed, so longer bonds may be left out. HSE06 often makes so wide a gap too narrow, by a few tenths of an eV or, in the widest, by over 2 eV, so levels may lie further from one edge or both than is given, and one just inside the true gap may be missed. The edges' error also passes into the formation energies of charged states, and of those with a shallow or localised carrier."]}, "run_times": {"this_property": ["Our DFT code, r²SCAN single point (20 atoms, 45 k-points): 14 s on 4 vCPUs (Intel Xeon Platinum 8259CL).", "Our DFT code, HSE06 single point with band energies (20 atoms, 24 k-points, bands at 1 k-point): 40 s on 16 vCPUs (AMD EPYC).", "Our DFT code, r²SCAN single point with band energies (20 atoms, 90 k-points, bands at 4 k-points): 15 s on 4 vCPUs (AMD EPYC).", "Our DFT code, r²SCAN DFPT Γ-point phonons, permittivity and Born charges with their ground state (20 atoms, 45 k-points, further k-points of its own for the field's response): 4 s on one H100 GPU.", "pydefect, finite-size charge corrections, 13 runs: 2 to 3 s each on 4 vCPUs (AMD EPYC), summing to 31 s.", "Its runs, timed or not, include those on the perfect crystal, and any on an element, but not those behind its hull of competing phases."]}}